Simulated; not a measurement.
{"formula": "CoF2", "space_group": "P4_2/mnm", "property": "the elastic constants, and the bulk, shear and Young's moduli", "method": {"name": "small strains, starting from the crystal as relaxed in optB88-vdW", "program": "VASP 6.6.1", "run_in": "optB88-vdW", "as_run": ["VASP strained the relaxed crystal, in optB88-vdW."], "in_general": "The cell is strained slightly along each independent direction, its atoms are relaxed, and the elastic constants are read from the stresses, in the ground state's own method and magnetic order. The moduli are Hill's means for a dense polycrystal at 0 K. They say how a perfect crystal gives at first, and nothing of when it yields or breaks. Our DFT code, VASP or ABINIT gives the forces and stresses, and our own scripts fit the constants to them. Outside our DFT code they also relax the atoms, and they correct VASP's stress for its cutoff."}, "notes": ["VASP strained the relaxed crystal, in optB88-vdW."], "caution": "Some of these results are doubtful; see the notes after them.", "structure": {"cell": {"a": 4.687, "c": 3.209}, "sites": [["Co", "2a", 0, 0, 0], ["F", "4f", 0.3029, 0.3029, 0]], "relaxed_in": "optB88-vdW", "starting_structure": "a measured one from the Crystallography Open Database"}, "values": {"bulk_modulus_in_GPa": 111, "shear_modulus_in_GPa": 32, "Young's_modulus_in_GPa": 87}, "notes_on_the_results": {"notes": ["Elastic constants in GPa (atoms relaxed under strains of about 1%, x along a and y in the plane of a and b): C₁₁ = 123, C₁₂ = 106, C₁₃ = 89.7, C₃₃ = 191, C₄₄ = 33.6, C₆₆ = 84.7.", "A polycrystal, by Hill's mean: bulk modulus 111 GPa, shear modulus 31.9 GPa, Young's modulus 87.3 GPa, Poisson's ratio 0.37. The crystal is so anisotropic that the mean is only a rough guide, since Reuss's and Voigt's bounds put the shear modulus between 23.3 and 40.5 GPa."]}, "run_times": {"this_calculation": ["The learned potential PET-OMat, finite-difference Hessian to precondition DFT's relaxation, 5 runs (6 atoms): 12 to 14 s each on 4 vCPUs (AMD EPYC), summing to 65 s.", "VASP, optB88-vdW relaxation in a fixed cell for the elastic constants, 5 runs (6 atoms, 700 k-points, spin-polarised): from 2.0 min (2 steps) to 12 min (3 steps) on 16 vCPUs, summing to 36 min.", "Together these used 9.7 vCPU-hours."]}}